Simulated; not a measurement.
{"material": "Pm-3m NiAl(111) on Pnma Pt₂Ge₃(100)", "family": "joints between two conductors", "design": {"substrate": "Pt2Ge3", "film": "NiAl", "fit": 1}, "method": "One abrupt interface between two stoichiometric slabs in vacuum, at 0 K, with the film strained to the substrate. Indices are on the axes of each space group's standard setting. Each crystal was relaxed beforehand in r²SCAN+rVV10 in VASP. The learned potential PET-MAD ranked its faces and endings, and with D3 chose the arrangement, and but for magnetic metals and some other magnets set the film's thinning and inner displacements and each slab's far face, which DFT holds as they are. r²SCAN+rVV10 in our DFT code (PAW, 480 eV, dipole correction) relaxed up to 6 Å on each side of the interface, and the same atoms of each slab alone, for up to three pairs of endings. The values are those of the pair with the highest work of separation less the cost of its two cuts, which is the potential's less what the bare slabs gain in DFT.", "check_against_measurements": {"summary": "The works were compared with published values for 30 pairs. The 6 pairs of solid elements, whose values rest on estimated surface energies, were 0.27 J/m² off (root mean square), but the 24 of a metal on a carbide, nitride or boride, mostly measured as liquid drops and then raised by 28% (the median by which the solid metals' calculated surface energies exceed their liquids' measured surface tensions), were 1.3 J/m² too high on average, and their differences hardly beat predicting none (1.15 against 1.26 J/m²). The work functions of 41 faces, nearly all of elements, were 0.31 eV off, and 0.11 eV too low on average. Works between other compounds, and the distance, are unchecked. About a fifth of the library was added after this comparison: most of its magnets, ordered alloys and semimetals, every crystal of over 24 atoms, and those with Pr, Nd or a noble gas.", "properties": {"work of separation": {"bar": "missed, with an error in a change of 1.18 J/m², against a bar of 0.45 and 1.44 for predicting no change", "least_change_taken_as_resolved": "1.45 J/m²"}, "contact potential": {"bar": "missed, with an error in a change of 0.41 eV, against a bar of 0.30 and 0.82 for predicting no change", "least_change_taken_as_resolved": "0.45 eV"}}}, "warnings": ["Nothing tests how far the two crystals would react in time, or whether this interface could be grown. Other faces, endings or oxygen contents can give very different values."], "caution": "Some of these results are doubtful; see the notes after them.", "substrate": {"formula": "Pt2Ge3", "space_group": "Pnma", "lattice_lengths_A": [16.372, 3.434, 6.205], "face": "(100)", "cells_in_the_ending": 1, "outer_planes_before_relaxing": "Pt, Ge at 1.0 Å, Ge at 1.6 Å, Pt at 2.6 Å", "on_the_relaxed_bare_face": "each element's outermost atom lies at a depth of 0.0 Å for Pt and 0.3 Å for Ge", "bare_work_function_eV": 4.6}, "film": {"formula": "NiAl", "space_group": "Pm-3m", "lattice_lengths_A": [2.857, 2.857, 2.857], "face": "(111)", "cells_in_the_ending": 1, "outer_planes_before_relaxing": "Ni, Al at 0.8 Å, Ni at 1.6 Å, Al at 2.5 Å", "on_the_relaxed_bare_face": "each element's outermost atom lies at a depth of 0.0 Å for Ni and 0.5 Å for Al", "note": "The lattice lengths are the unstrained crystal's, and the bare levels the strained film's.", "bare_work_function_eV": 4.44}, "fit": "3 cells of NiAl(111) on 2 of Pt₂Ge₃(100), with [11-2] along [010], in 42.6 Å² and 82 atoms; the film is strained by +2.4% and −1.9% in the plane and +0.2% along its normal", "values": {"work_of_separation_J_per_m2": 3.54, "shortest_distance_across_A": 2.37, "contact_potential_eV": -0.16}, "standard_errors": {}, "definitions": {"work_of_separation_J_per_m2": "The energy to part the interface into two relaxed slabs, with the film still strained.", "shortest_distance_across_A": "The shortest distance between an atom of the substrate and one of the film.", "contact_potential_eV": "The film's work function less the substrate's, on the bare faces that join."}, "search": ["the learned potential PET-MAD, with D3's dispersion, relaxed 32 placings of 4 pairs of endings, and has a work of separation of 3.77 J/m² for this one", "Pt₂Ge₃ ends, before relaxing and in one cell of its face, in Pt, Ge at 1.0 Å, Ge at 1.6 Å, Pt at 2.6 Å", "NiAl ends, before relaxing and in one cell of its face, in Ni, Al at 0.8 Å, Ni at 1.6 Å, Al at 2.5 Å"], "other_endings": ["in the same DFT with NiAl ending in Al, Ni at 0.8 Å, Al at 1.6 Å, Ni at 2.5 Å, which ranks 0.54 J/m² behind: contact potential −0.28 eV and work of separation 3.00 J/m², with a bare work function of 4.31 eV for NiAl and Al–Pt nearest across (its joined cell's furthest atom, of Pt, moved 0.45 Å; less sure, for a rearranged bare slab)", "in the same DFT with Pt₂Ge₃ ending in Ge, Ge at 0.7 Å, Pt₂ at 1.8 Å, Ge at 3.0 Å, which ranks 0.70 J/m² behind: contact potential −0.41 eV and work of separation 2.85 J/m², with a bare work function of 4.85 eV for Pt₂Ge₃ and Ni–Ge nearest across (its joined cell's furthest atom, of Ge, moved 0.37 Å)"], "bonding": "shortest distance across 2.37 Å (Ni–Ge, the film's atom first); contacts within 1.17 times their covalent radii and 0.7 Å of both atoms' shortest: Ni–Ge 16.4 per nm² at 2.37–2.79 Å, Ni–Pt 18.8 per nm² at 2.53–2.69 Å, Al–Pt 14.1 per nm² at 2.60–2.91 Å", "structure": {"cell_A": [[-6.868, 0.0, 0.0], [-3.434, -6.205, 0.0], [0.0, 0.0, 40.32]], "symbols": "Ge Ge Pt Pt Ge Ge Pt Ge Ge Pt Ge Ge Pt Pt Ge Ge Pt Ge Ge Pt Ge Ge Pt Pt Ge Ge Pt Ge Ge Pt Ge Ge Pt Pt Ge Ge Pt Ge Ge Pt Al Ni Al Ni Al Ni Al Ni Al Ni Al Ni Al Ni Al Ni Al Ni Al Ni Al Ni Al Ni Al Ni Al Ni Al Ni Al Ni Al Ni Al Ni Al Ni Al Ni Al Ni", "substrate_atoms": 40, "positions_from_the_learned_potential_A": [[-4.29, -5.71, 6.86], [-6.01, -2.69, 7.52], [-6.0, -5.03, 8.61], [-4.29, -1.25, 8.74], [-4.29, -3.51, 9.8], [-6.0, -0.56, 10.5], [-6.01, -4.4, 11.49], [-6.01, -2.12, 12.47], [-4.29, -5.22, 13.08], [-4.29, -1.29, 14.08], [-4.29, -3.65, 15.03], [-6.01, -0.38, 15.71], [-6.01, -4.32, 16.76], [-4.3, -1.92, 17.03], [-4.3, -5.75, 18.14], [-6.09, -2.58, 18.69], [-6.26, -4.92, 19.72], [-5.92, -1.02, 20.62], [-4.3, -3.96, 20.84], [-4.28, -1.95, 22.13], [-7.72, -5.71, 6.86], [-2.57, -2.69, 7.52], [-9.44, -5.03, 8.61], [-0.85, -1.25, 8.74], [-7.72, -3.51, 9.8], [-2.57, -0.56, 10.5], [-2.58, -4.4, 11.49], [-2.58, -2.12, 12.47], [-7.73, -5.22, 13.08], [-0.86, -1.29, 14.08], [-7.73, -3.65, 15.03], [-2.58, -0.38, 15.71], [-2.58, -4.32, 16.76], [-7.72, -1.83, 16.97], [-7.72, -5.85, 17.94], [-2.51, -2.57, 18.67], [-9.22, -4.93, 19.68], [-2.57, -1.08, 20.63], [-7.79, -4.15, 21.71], [-4.25, -6.19, 21.96], [-6.28, -1.99, 33.46], [-1.71, -1.99, 32.65], [-4.01, -6.12, 31.97], [-6.31, -1.99, 31.03], [-1.76, -1.99, 30.24], [-4.08, -6.13, 29.42], [-6.39, -1.99, 28.58], [-1.82, -2.0, 27.78], [-4.15, -6.12, 26.97], [-6.47, -1.99, 26.12], [-1.88, -2.0, 25.29], [-4.2, -6.11, 24.58], [-6.45, -1.89, 23.57], [-1.79, -2.23, 22.84], [-6.28, -6.12, 33.46], [-8.57, -6.12, 32.65], [-7.45, -4.06, 31.97], [-6.31, -6.13, 31.03], [-8.63, -6.12, 30.24], [-7.51, -4.06, 29.42], [-6.39, -6.12, 28.58], [-8.7, -6.11, 27.79], [-7.59, -4.05, 26.93], [-6.46, -6.13, 26.11], [-8.76, -6.11, 25.35], [-7.68, -4.06, 24.41], [-3.02, -0.07, 23.55], [-8.77, -5.93, 23.01], [-2.85, -4.06, 33.46], [-5.14, -4.06, 32.65], [-4.01, -1.99, 31.97], [-2.88, -4.06, 31.03], [-5.2, -4.06, 30.24], [-4.08, -1.99, 29.42], [-2.96, -4.06, 28.58], [-5.29, -4.06, 27.77], [-4.14, -1.99, 27.0], [-3.05, -4.05, 26.1], [-5.38, -4.06, 25.29], [-4.21, -1.98, 24.67], [-3.24, -4.02, 23.57], [-5.65, -4.12, 22.88]], "relaxed_positions_A": [[-4.29, -5.71, 6.86], [-6.01, -2.69, 7.52], [-6.0, -5.03, 8.61], [-4.29, -1.25, 8.74], [-4.29, -3.51, 9.8], [-6.0, -0.56, 10.5], [-6.01, -4.4, 11.49], [-6.01, -2.12, 12.47], [-4.29, -5.22, 13.08], [-4.29, -1.29, 14.08], [-4.29, -3.65, 15.03], [-6.01, -0.38, 15.71], [-6.01, -4.32, 16.76], [-4.3, -1.93, 17.01], [-4.3, -5.75, 18.09], [-6.09, -2.57, 18.69], [-6.26, -4.91, 19.72], [-5.9, -1.0, 20.6], [-4.31, -3.92, 20.8], [-4.27, -1.92, 22.14], [-7.72, -5.71, 6.86], [-2.57, -2.69, 7.52], [-9.44, -5.03, 8.61], [-0.85, -1.25, 8.74], [-7.72, -3.51, 9.8], [-2.57, -0.56, 10.5], [-2.58, -4.4, 11.49], [-2.58, -2.12, 12.47], [-7.73, -5.22, 13.08], [-0.86, -1.29, 14.08], [-7.73, -3.65, 15.03], [-2.58, -0.38, 15.71], [-2.58, -4.32, 16.76], [-7.72, -1.85, 16.95], [-7.72, -5.86, 17.95], [-2.51, -2.56, 18.67], [-9.23, -4.91, 19.68], [-2.58, -1.06, 20.62], [-7.82, -4.16, 21.74], [-4.24, -6.17, 21.93], [-6.31, -1.97, 33.47], [-1.73, -1.97, 32.66], [-4.03, -6.1, 31.97], [-6.33, -1.97, 31.04], [-1.79, -1.97, 30.24], [-4.1, -6.11, 29.43], [-6.41, -1.97, 28.59], [-1.84, -1.98, 27.77], [-4.16, -6.1, 26.97], [-6.47, -1.97, 26.11], [-1.88, -1.99, 25.28], [-4.2, -6.1, 24.56], [-6.44, -1.9, 23.58], [-1.77, -2.21, 22.8], [-6.31, -6.11, 33.47], [-8.6, -6.1, 32.66], [-7.47, -4.04, 31.97], [-6.33, -6.11, 31.04], [-8.66, -6.11, 30.24], [-7.53, -4.04, 29.43], [-6.41, -6.11, 28.59], [-8.72, -6.08, 27.79], [-7.6, -4.04, 26.93], [-6.44, -6.1, 26.1], [-8.75, -6.09, 25.36], [-7.68, -4.04, 24.4], [-3.03, -0.05, 23.55], [-8.8, -5.92, 23.01], [-2.87, -4.04, 33.47], [-5.16, -4.04, 32.66], [-4.03, -1.97, 31.97], [-2.9, -4.04, 31.04], [-5.22, -4.04, 30.24], [-4.1, -1.97, 29.43], [-2.98, -4.04, 28.59], [-5.31, -4.04, 27.75], [-4.15, -1.96, 27.01], [-3.04, -4.03, 26.09], [-5.38, -4.04, 25.27], [-4.2, -1.96, 24.67], [-3.24, -3.99, 23.57], [-5.67, -4.12, 22.83]], "largest_force_eV_per_A": 0.02}, "notes_on_the_results": {"warnings": ["The joined cell has rearranged, moving an atom of Pt in Pt₂Ge₃ by 1.9 Å, and another search could end elsewhere.", "Alone, the slab of Pt₂Ge₃ has rearranged, moving an atom of Pt by 1.9 Å. Its bare levels are that slab's, and the work is measured against it."]}, "run_times": ["structure search with the learned potential PET-MAD and D3 (82 atoms): 151 s on 16 vCPUs (AMD EPYC).", "r²SCAN+rVV10 relaxation of a slab in our DFT code, 7 runs (40 to 82 atoms): 78 to 697 s each on 16 vCPUs (AMD EPYC, Intel Xeon).", "r²SCAN+rVV10 single point of a slab in our DFT code, 7 runs (40 to 82 atoms): 61 to 440 s each on 16 vCPUs (AMD EPYC, Intel Xeon)."]}